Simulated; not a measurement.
{"formula": "Sc4BBr2Cl3", "space_group": "C2/m", "property": "band gap", "method": {"name": "HSE06, without phonons or spin–orbit coupling", "program": "dft", "known_error": "In our tests HSE06 closed several narrow gaps, of up to 0.3 eV, and an optical one of 0.75 eV. A zero can also be false where the real crystal has a lower symmetry."}, "notes": ["The calculation keeps the crystal's symmetry, so it could miss a gap that needs orbitals or charges to order, or atoms to pair."], "structure": {"cell": {"a": 16.758, "b": 3.604, "c": 7.393, "beta": 102.26}, "sites": [["Sc", "4i", 0.1395, 0, 0.0759], ["Sc", "4i", 0.5003, 0, 0.2129], ["B", "2a", 0, 0, 0], ["Br", "4i", 0.3282, 0, 0.1778], ["Cl", "2c", 0, 0, 0.5], ["Cl", "4i", 0.3409, 0, 0.6729]], "relaxed_in": "r²SCAN", "starting_structure": "a calculated one from the Open Quantum Materials Database"}, "values": {"band_gap_eV": 0.0}, "ground_state": {"method": "r²SCAN", "program": "dft", "energy_above_hull_meV_per_atom": 5, "band_gap_eV": 0.0, "magnetic_order": "none"}, "run_times": {"this_property": ["HSE06 single point with band energies (10 atoms, 80 k-points, bands at 10 k-points): 27 s on 16 vCPUs (AMD EPYC)."]}}